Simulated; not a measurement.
{"formula": "Bi4SeS5", "space_group": "C2/m", "property": "effective masses", "method": {"name": "r²SCAN+rVV10 without spin–orbit coupling or phonons, as the bare bands' conductivity masses, averaged over each edge's carriers at 300 K", "program": "The DFT code and BoltzTraP2 26.3.1", "known_error": "In our tests on two lead chalcogenides, of whose gaps spin–orbit coupling takes much, masses without it were about four times the measured ones or more."}, "notes": ["A carrier's mass is the harmonic mean over directions.", "The distance to the next band is the least at one k-point, among the states within 0.1 eV of the edge.", "Coordinates of k are in the reciprocal axes of the conventional cell.", "The remaining notes are on the crystal's structure and ground state.", "The ground state's two gaps alone don't show whether spin–orbit coupling has inverted the bands.", "Without spin–orbit coupling, the gap in r²SCAN+rVV10 of a compound of Pb, Bi or Po can be far wider than the real one, as it is in PbTe and Bi₂Te₃.", "With spin–orbit coupling a gap in r²SCAN+rVV10 is usually too narrow, unless the bands are inverted, so it needn't be nearer the real one than the gap without."], "caution": "Some of these results are doubtful; see the notes after them.", "structure": {"cell": {"a": 17.618, "b": 4.066, "c": 8.15, "beta": 105.84}, "sites": [["Bi", "4i", 0.1827, 0, 0.1146], ["Bi", "4i", 0.4844, 0, 0.7229], ["Se", "2a", 0, 0, 0], ["S", "2c", 0, 0, 0.5], ["S", "4i", 0.3377, 0, 0.1353], ["S", "4i", 0.3327, 0, 0.6524]], "relaxed_in": "r²SCAN+rVV10", "starting_structure": "a calculated one from the Alexandria database"}, "values": {"electron_mass_mₑ": 0.22, "electron_masses_by_direction_mₑ": {"along b": 0.14, "along c": 0.17, "normal to the bc plane": 3.1}, "electron_density_of_states_mass_mₑ": 0.5, "effective_density_of_conduction_states_at_300_K_per_cm3": 8.9e+18, "conduction_bottom_at": "Γ", "distance_to_the_next_conduction_band_eV": 0.32, "hole_mass_mₑ": 1.0, "hole_masses_by_direction_mₑ": {"along b": 0.62, "at 18° from the normal to the ab plane": 1.4, "at 18° from a": 1.7}, "hole_density_of_states_mass_mₑ": 1.6, "effective_density_of_valence_states_at_300_K_per_cm3": 5.3e+19, "valence_top_at": "near k = (0.04, 0.22, 0.48)", "distance_to_the_next_valence_band_eV": 0.19}, "ground_state": {"method": "r²SCAN+rVV10", "program": "dft", "energy_above_hull_meV_per_atom": 102, "magnetic_order": "none"}, "notes_on_the_results": {"notes": ["Spin–orbit coupling, which is left out, takes much of HSE06's gap, so the real masses may be far from these, and even several times lighter.", "Spin–orbit coupling may invert these bands, which would make these masses false.", "With spin–orbit coupling the conduction bottom is at a point near k = (0.39, 0, −0.01), so the electrons' masses may differ from these."]}, "run_times": {"this_property": ["r²SCAN+rVV10 single point with band energies, 5 runs (10 atoms, 96 k-points): from 8 s (bands at 58 k-points) to 23 s (bands at 320 k-points) on 16 vCPUs (AMD EPYC), summing to 80 s.", "r²SCAN+rVV10 single point with band energies (10 atoms, 96 k-points, bands at 1 k-point): 13 s on 4 vCPUs (AMD EPYC).", "BoltzTraP2, band interpolation and Boltzmann transport (10 atoms, 5 bands, 581 irreducible k-points): 5 s on 4 vCPUs (Intel Xeon).", "Together these used 23 vCPU-minutes."]}}